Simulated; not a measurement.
{"subject": "Diffusion of one Fe adatom on bare monoclinic HfO₂(-111)", "series": ["Adatoms on bare monoclinic HfO₂(-111), in which the adatom changes", "Fe adatoms on bare faces of compounds and semiconductors, in which the substrate changes"], "substrate": "The cell has Hf₃₆O₇₂ and one adatom, in 11.87 × 12.09 Å at 114°, and is 24.3 Å high. The slab was cut from the bulk crystal, with 3 trilayers, of which the lowest is held. Its back is bare. Its lattice constants are r²SCAN+rVV10's. The clean slab was relaxed in each semilocal method, also from one random shake, which found nothing lower by over 0.02 eV.", "method": {"r²SCAN+rVV10": "Plane-wave PAW in the DFT code, with a cutoff of 570 eV (the middle of a smooth one), 2 × 2 k-points centred on Γ, Gaussian smearing of 0.01 eV extrapolated to zero, and a dipole correction. Spin is collinear, with a free moment. Each site and saddle is converged to 0.03 eV/Å on DFT's own forces, and each saddle's DFT curvature along its path is negative or nearly zero, unless a doubt says otherwise. Forces had an SCF tolerance of 1e-6 eV an atom, which is looser than the default. Each energy had the default, and the program's search for lower electronic states.", "rev-vdW-DF2": "Converged in the same way in the same cell, with a cutoff of 510 eV. It had a search of its own, from r²SCAN+rVV10's paths. Its search took in a site that another search had found, and that proved lower in this method.", "PBEsol": "Converged in the same way in the same cell, with a cutoff of 510 eV. r²SCAN+rVV10's points didn't give its barriers, so it had a search of its own, from those paths.", "HSE06+D3(BJ)": "Single points on r²SCAN+rVV10's structures, at 510 eV, with the search for lower electronic states. D3 has its published weights, under which its coefficients can jump along a path, so the barriers are HSE06's without it. Only each route's highest saddle was repeated.", "search": "The learned potential PET-OMat-S v1.0.0, corrected to this case's 172 r²SCAN+rVV10 points, proposed the structures. From 31 unlike places it found 11 sites and traced 25 paths between sites. Exchange with the surface's atoms isn't covered. Every energy here is DFT's, but which sites a saddle joins, and the stability of each point in other directions, rest on that corrected potential. One more round let routes stop at minima beneath the surface that lie above the lowest site, and gave no clearly lower route on the corrected potential.", "left_out": "The energies have no zero-point or thermal part, and no spin–orbit coupling. The cell is neutral, and the surface has no defects but those named."}, "known_errors": ["Against 87 measured barriers on flat faces, mostly of metals, r²SCAN+rVV10's median error is 26% (0.08 eV), more often too high than too low, which misses our mark of 20%. Between cases that share an adatom or a substrate and differ by over 0.1 eV, it has the right order in 169 of 186 pairs, with a mean error of 47% of the mean difference. The measurements have errors too, and those of different laboratories sometimes differ severalfold. Only 9 of them aren't on metals (Ge(001), Si(001), TiO2(110), graphene), and there the median error is 31% (0.09 eV), or 26% in PBEsol.", "Against 26 measured adsorption energies of metal atoms, nearly all on metals, r²SCAN+rVV10's median error is 26% (0.53 eV; always guessing the measured median gives 15%), and it binds too strongly in 21. That misses our mark of 10%.", "A harder search from other starts, begun on another potential, was made for 19 random cases of this sort (4 slower ones, on the less symmetric faces above all, had not ended, and may do worse). It changed 1 of 18 barriers by over 0.03 eV (+0.12 eV), and 3 more had a value in only one of the searches. Rearranged structures are only met by chance, and it met one over 0.1 eV below the usual search's lowest in 4 of those cases. In one its lowest site was 0.1 eV (3%) lower.", "Thicker or wider slabs of this sort weren't tried with an adatom."], "meanings": "An adsorption energy is from the clean slab and the free atom, and is negative where the atom binds. A barrier for hopping is the highest saddle on the lowest route that was found from the adatom's lowest site to a copy of it, less that site's energy. A structure counts as rearranged, and not as a site, if an atom of the slab has left its place, or if the adatom lies over 2 Å below where it would touch the slab from above (by covalent radii).", "doubts": ["Some of these results are doubtful; see the notes after them."], "energies_eV": {"barrier for hopping, in the easiest direction": {"r²SCAN+rVV10": 0.946, "rev-vdW-DF2": 1.144, "HSE06": 0.989}, "barrier for hopping, in any other direction": {"r²SCAN+rVV10": 0.963, "HSE06": 1.018}, "adsorption energy": {"r²SCAN+rVV10": -2.23, "rev-vdW-DF2": -2.281, "PBEsol": -2.876, "HSE06+D3(BJ)": -1.818}}, "not_found": ["The barrier for hopping in the easiest direction isn't given in PBEsol, as PBEsol's lowest route runs below the site from which it starts, by 0.17 eV on the corrected potential, so the atom may be trapped on the way. That route's top lies 1.55 eV above the site.", "The barrier for hopping in any other direction isn't given in rev-vdW-DF2, as rev-vdW-DF2's lowest route runs below the site from which it starts, by 0.17 eV on the corrected potential, so the atom may be trapped on the way. That route's top lies 1.19 eV above the site.", "The barrier for hopping in any other direction isn't given in PBEsol, as PBEsol's lowest route runs below the site from which it starts, by 0.17 eV on the corrected potential, so the atom may be trapped on the way. That route's top lies 1.57 eV above the site."], "agreement_between_methods": ["The barrier for hopping spans 0.198 eV among these 3 methods, or 19% of their mean size.", "The adsorption energy spans 1.058 eV among these 4 methods, or 46% of their mean size.", "In HSE06 the saddle that is given here for another direction is the lower one, so there it gives the easiest direction's barrier.", "They agree on the sign of each energy that more than one of them gives."], "routes_in_r²SCAN+rVV10": {"barrier for hopping, in the easiest direction": "On the corrected potential the route has 9 moves, of 0.8, 1.4, 2.0, 1.3, 2.9, 1.8, 1.0, 1.7 and 1.6 Å, and advances by (-5.6, 3.7) Å.", "barrier for hopping, in any other direction": "On the corrected potential the route has 6 moves, of 0.8, 1.4, 2.0, 3.0, 1.7 and 0.6 Å, and advances by (6.3, 3.7) Å."}, "sites_and_saddles_in_r²SCAN+rVV10": {"lowest site": {"nearest_neighbours_A": "1 O at 1.94, 1 O at 2.05, 1 Hf at 2.67, 1 O at 2.81, 1 Hf at 2.91", "height_over_the_clean_slab's_outermost_atom_A": 0.68, "most_displaced_atom_of_the_slab": "O, by 1.11 Å, with its neighbours 1 Fe at 1.94, 1 Hf at 2.05, 1 Hf at 2.16 Å", "adatom's_Bader_charge_e": 0.35, "adatom's_Hirshfeld_moment_muB": 3.72, "cell's_moment_muB": 4.0, "highest_filled_and_lowest_empty_level_at_the_sampled_k_points_from_the_vacuum_eV": {"r²SCAN+rVV10": [-4.29, -2.76], "HSE06+D3(BJ)": [-4.42, -2.08]}, "atoms_around_the_adatom_A": "Fe 0.00 0.00 0.00; O -1.37 1.21 -0.65; O 1.51 1.22 -0.66; Hf -0.31 -1.97 -1.77; O 1.67 -1.19 -1.92; Hf 0.14 2.41 -1.63; O -2.27 -1.14 -2.46; Hf 2.77 0.52 -2.15; Hf -2.87 0.85 -2.00; O 1.15 1.54 -3.17; O -1.59 -3.42 -1.11; O 0.92 -3.58 -1.61; O -1.60 2.35 -2.89"}, "saddle of the hop in the easiest direction": {"energy_over_the_lowest_site_eV": 0.946, "nearest_neighbours_A": "1 O at 1.98, 1 O at 2.41, 1 Hf at 2.77, 1 Hf at 2.91", "height_over_the_clean_slab's_outermost_atom_A": 1.09, "most_displaced_atom_of_the_slab": "O, by 0.21 Å", "adatom's_Bader_charge_e": 0.21, "adatom's_Hirshfeld_moment_muB": 3.96, "cell's_moment_muB": 4.0, "highest_filled_and_lowest_empty_level_at_the_sampled_k_points_from_the_vacuum_eV": {"r²SCAN+rVV10": [-4.63, -3.19], "HSE06+D3(BJ)": [-4.63, -2.37]}, "adatom's_rough_share_of_the_motion_along_the_path": 0.87, "atoms_around_the_adatom_A": "Fe 0.00 0.00 0.00; O 0.68 -0.27 -1.84; O -1.81 -0.09 -1.58; Hf -0.64 1.58 -2.18; Hf -0.72 -2.02 -1.97; O 0.84 -2.87 -1.09; O 1.38 2.06 -2.38; Hf 2.54 0.27 -2.55; O -1.23 3.57 -1.64"}, "saddle of the hop in another direction": {"energy_over_the_lowest_site_eV": 0.963, "nearest_neighbours_A": "1 O at 2.23, 1 O at 2.61, 1 Hf at 2.78, 1 O at 2.84, 1 O at 3.00, 1 Hf at 3.01", "height_over_the_clean_slab's_outermost_atom_A": 0.86, "most_displaced_atom_of_the_slab": "O, by 0.25 Å", "adatom's_Bader_charge_e": 0.23, "adatom's_Hirshfeld_moment_muB": 3.89, "cell's_moment_muB": 4.0, "highest_filled_and_lowest_empty_level_at_the_sampled_k_points_from_the_vacuum_eV": {"r²SCAN+rVV10": [-4.41, -2.93], "HSE06+D3(BJ)": [-4.43, -2.25]}, "adatom's_rough_share_of_the_motion_along_the_path": 0.85, "atoms_around_the_adatom_A": "Fe 0.00 0.00 0.00; O 1.40 1.10 -1.33; O -2.00 -1.44 -0.86; Hf -0.51 1.51 -2.28; O -0.02 -0.50 -2.80; O 0.80 -2.57 -1.32; Hf 2.01 -1.00 -2.00; O -2.47 0.95 -2.04; Hf -1.04 -2.43 -2.32; Hf -3.65 -0.71 -1.76; O -1.61 3.28 -1.95"}, "other site 1": {"energy_over_the_lowest_site_eV": 0.759, "nearest_neighbours_A": "1 O at 1.92, 1 Hf at 2.82", "height_over_the_clean_slab's_outermost_atom_A": 1.35, "most_displaced_atom_of_the_slab": "O, by 0.18 Å", "adatom's_Bader_charge_e": 0.17, "adatom's_Hirshfeld_moment_muB": 3.95, "cell's_moment_muB": 4.0, "highest_filled_and_lowest_empty_level_at_the_sampled_k_points_from_the_vacuum_eV": {"r²SCAN+rVV10": [-4.6, -2.74]}, "atoms_around_the_adatom_A": "Fe 0.00 0.00 0.00; O -0.14 -0.90 -1.69; Hf 1.17 0.82 -2.43; O -2.99 0.12 -1.36; O 2.34 -0.99 -2.28; Hf -1.94 -0.69 -2.82; O 0.60 2.87 -1.95; O -0.87 1.20 -3.25; Hf 1.12 -2.72 -2.24"}}, "in_the_other_searches": {"rev-vdW-DF2": {"lowest site": {"nearest_neighbours_A": "1 O at 1.86, 1 O at 2.03, 1 O at 2.10, 1 Hf at 2.47, 1 Hf at 2.56", "size_of_the_adatom's_moment_muB": 2.07}, "saddle of the easiest hop": {"nearest_neighbours_A": "1 O at 2.15, 1 O at 2.26, 1 Hf at 2.74, 1 Hf at 2.77", "size_of_the_adatom's_moment_muB": 3.81}}, "PBEsol": {"lowest site": {"nearest_neighbours_A": "1 O at 1.84, 1 O at 2.01, 1 O at 2.06, 1 Hf at 2.46, 1 Hf at 2.54", "size_of_the_adatom's_moment_muB": 2.04}, "saddle of the easiest hop": {"nearest_neighbours_A": "1 O at 2.14, 1 O at 2.64, 1 O at 2.66, 1 Hf at 2.77, 1 O at 2.79, 1 Hf at 2.80", "size_of_the_adatom's_moment_muB": 3.75}}}, "clean_surface": {"band_edges_on_a_Γ_centred_2x2_mesh_from_the_vacuum_eV": {"r²SCAN+rVV10": [-6.84, -2.36], "HSE06+D3(BJ)": [-7.53, -1.91]}, "the_same_at_the_k_points_of_the_adatom's_runs,_which_can_miss_the_edges": {"r²SCAN+rVV10": [-6.84, -2.36], "HSE06+D3(BJ)": [-7.53, -1.91]}}, "free_atom": {"moment_muB": {"r²SCAN+rVV10": 4.0, "rev-vdW-DF2": 4.0, "PBEsol": 4.0, "HSE06+D3(BJ)": 4.0}}, "notes_on_the_results": {"doubts": ["The search met a structure in which the atom has gone beneath the surface, or displaced or reacted with its atoms, and which is 0.23 eV lower in rev-vdW-DF2 and 0.20 eV lower in PBEsol. So any barriers are those of a metastable adatom, and the barrier to that structure, which wasn't calculated, may be lower.", "In rev-vdW-DF2 and PBEsol a path between sites that is lower than the hop leads down into a rearranged structure, on the corrected potential. It wasn't counted as a hop, so the atom may well sink or react before it hops, and no rates are given.", "In rev-vdW-DF2 and PBEsol the spin differs between a site and its saddle. The barrier assumes that it changes freely, and a crossing of the two states elsewhere on the path could lie higher.", "The methods give the adatom unlike spins at its lowest site, with 3.7 μB in r²SCAN+rVV10, 2.1 μB in rev-vdW-DF2, 2.0 μB in PBEsol and 3.8 μB in HSE06+D3(BJ)."]}, "run_times": ["r²SCAN+rVV10 relaxation of a clean slab (108 atoms): 314 s on 16 vCPUs (AMD EPYC).", "search for sites and paths on the learned potential PET-OMat-S v1.0.0 (109 atoms): 3,216 s on 16 vCPUs (AMD EPYC).", "r²SCAN+rVV10 single points that steer the search in the DFT code, 36 runs (109 atoms): 422 to 2,700 s each on 16 vCPUs (AMD EPYC, AMD EPYC 9755, Intel Xeon, Intel Xeon 6975P-C).", "search for sites and paths on the learned potential PET-OMat-S v1.0.0, corrected to the DFT points so far, 25 runs (109 atoms): 2,129 to 10,271 s each on 16 vCPUs (AMD EPYC, Intel Xeon).", "r²SCAN+rVV10 points that settle a minimum, and its search for lower states, in the DFT code (109 atoms): 2,071 s on 16 vCPUs (Intel Xeon).", "r²SCAN+rVV10 points that settle a saddle, and its search for lower states, in the DFT code, 10 runs (109 atoms): 1,325 to 4,000 s each on 16 vCPUs (AMD EPYC, Intel Xeon).", "r²SCAN+rVV10 points that settle a saddle, and its search for lower states, in the DFT code, 8 runs (109 atoms): 88 to 164 s each on one H100.", "r²SCAN+rVV10 points that settle a minimum, and its search for lower states, in the DFT code, 2 runs (109 atoms): 72 to 82 s each on one H100.", "r²SCAN+rVV10 single points that steer the search in the DFT code, 3 runs (109 atoms): 24 to 36 s each on one H100.", "r²SCAN+rVV10 single point of a clean slab, with the search for lower states, in the DFT code (108 atoms): 227 s on 16 vCPUs (AMD EPYC).", "r²SCAN+rVV10 states of a free atom in the DFT code (1 atoms): 213 s on 8 vCPUs (AMD EPYC).", "r²SCAN+rVV10 single point of a clean slab, for its band edges, in the DFT code (108 atoms): 9 s on one H200.", "r²SCAN+rVV10 single points for the adatom's vibrations in the DFT code, 3 runs (109 atoms): 53 to 61 s each on one H100.", "rev-vdW-DF2 relaxation of a clean slab, 2 runs (108 atoms): 100 to 185 s each on 16 vCPUs (AMD EPYC, Intel Xeon 6975P-C).", "rev-vdW-DF2 single point of a clean slab, with the search for lower states, in the DFT code (108 atoms): 292 s on 16 vCPUs (Intel Xeon).", "rev-vdW-DF2 states of a free atom in the DFT code (1 atoms): 270 s on 8 vCPUs (AMD EPYC).", "rev-vdW-DF2 points that settle a minimum, and its search for lower states, in the DFT code, 3 runs (109 atoms): 42 to 77 s each on one H100.", "rev-vdW-DF2 points that settle a saddle, and its search for lower states, in the DFT code, 8 runs (109 atoms): 51 to 163 s each on one H100.", "PBEsol relaxation of a clean slab, 2 runs (108 atoms): 100 to 491 s each on 16 vCPUs (Intel Xeon, Intel Xeon 6975P-C).", "PBEsol single point of a clean slab, with the search for lower states, in the DFT code (108 atoms): 836 s on 16 vCPUs (Intel Xeon).", "PBEsol states of a free atom in the DFT code (1 atoms): 42 s on 8 vCPUs (AMD EPYC).", "PBEsol points that settle a minimum, and its search for lower states, in the DFT code, 3 runs (109 atoms): 52 to 58 s each on one H100.", "PBEsol points that settle a saddle, and its search for lower states, in the DFT code, 11 runs (109 atoms): 36 to 115 s each on one H100.", "PBEsol single points that steer the search in the DFT code, 24 runs (109 atoms): 19 to 32 s each on one H100.", "HSE06+D3(BJ) single point of a clean slab, with the search for lower states, in the DFT code (108 atoms): 1,748 s on 32 vCPUs (AMD EPYC).", "HSE06+D3(BJ) states of a free atom in the DFT code (1 atoms): 283 s on 8 vCPUs (Intel Xeon).", "HSE06+D3(BJ) single point of a clean slab, for its band edges, in the DFT code (108 atoms): 179 s on 32 vCPUs (AMD EPYC).", "HSE06+D3(BJ) single points, with the search for lower states, in the DFT code (109 atoms): 386 s on one H100.", "rev-vdW-DF2 single points that steer the search in the DFT code, 29 runs (109 atoms): 20 to 44 s each on one H100."]}